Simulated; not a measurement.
{"material": "amorphous SiO₂/largely crystalline HfO₂ with an oxide layer of 50% B and 50% Sr", "family": "dipole layers between amorphous silica and largely crystalline hafnia", "design": {"dopant": "B", "codopant": "Sr", "share": 50}, "added_cations_1e14_per_cm2": {"B": 3.63, "Sr": 3.63}, "method": "Learned potentials made this structure. NEP89 quenched the two films, and PET-MAD relaxed them, and then, with every mass set to 25 u, melted the middle of the stack at 5000 K, held it at 3200 K for 4.5 ps, cooled it to 1400 K in 9 ps and then to 100 K, and relaxed it. r²SCAN at 500 eV (PAW, Γ point, dipole correction) then relaxed it for up to 12 steps, towards 0.12 eV/Å. Atoms tagged 0 stayed where the potentials put them, and those tagged 2 moved as one body. The undoped stacks' and crystalline oxides' values were calculated beforehand in the DFT code, with the same PAW files. A threshold shift is the vacuum step of a blank, which is the same stack with a layer of HfO₂, less this stack's.", "check_against_measurements": "This method missed its check: for six elements, differences between mean shifts were 0.32 V off, where 0.25 was allowed and predicting no change gives 0.44. That supports a large change's direction, and not its size. The other quantities are unchecked. No measured shift was compared for B. Measured with Sr alone, in other stacks: the most negative of five caps of unknown dose (Kirsch et al., Applied Physics Letters, 2008), whose shifts were 0.25 to 0.6 V in size (Sivasubramani et al., VLSI Symposium 2007).", "limits": "There is no silicon channel, gate metal or fixed charge, and the layer was put at the interface by hand. The potentials have no explicit long-range electrostatics. PET-MAD's energies favour large dipoles more than r²SCAN's do, so it probably exaggerates differences between layers. The slab's free faces can set its gap. The melt's height is fixed by an assumed volume for each oxide, which the added thickness mostly repeats.", "note": "This is one small glass. Its step scatters from glass to glass by 0.6 to 1.2 V, depending on the layer, so only the mean of many is a prediction. A state's shares are as the DFT code divides it among the atoms, and another division would give other shares.", "zero_of_the_shifts": "The blank only adds HfO₂ to HfO₂, which should shift nothing, yet its vacuum step lies 0.26 ± 0.05 V from that of the stack with no layer, for an unknown cause. So the zero of these shifts is unsure by about that much, and those from the blank were mostly more negative than the measured ones.", "threshold_shift_of_all_cells_V": {"mean": -0.779, "standard_error": 0.09, "cells": 127, "mean_from_the_stack_with_no_layer": -0.516}, "r2SCAN": {"vacuum_step_hafnia_less_silica_eV": -0.385, "slab_gap_eV": 4.357, "highest_filled_state_shares": {"O": 0.95, "Si": 0.0, "Hf": 0.03, "B": 0.0, "Sr": 0.01}, "lowest_empty_state_shares": {"O": 0.68, "Si": 0.28, "Hf": 0.01, "B": 0.0, "Sr": 0.02}, "threshold_shift_V": -0.566, "largest_force_left_eV_per_angstrom": 0.098, "dopants": {"B": {"effective_coordination_number": 2.86, "oxygen_bond_angstrom": 1.371, "share_of_its_oxygens_on_Si": 0.25, "share_of_its_oxygens_on_Hf": 0.67}, "Sr": {"effective_coordination_number": 5.85, "oxygen_bond_angstrom": 2.6, "share_of_its_oxygens_on_Si": 0.43, "share_of_its_oxygens_on_Hf": 0.57}}, "Si_O_Si_bridges": 44, "oxygens_on_one_Si": 7, "O_O_bonds": 0}, "structure_from_the_learned_potentials": {"cell_angstrom": [10.5, 10.5, 29.0], "elements": "O O O O Si O O Si O O O Si O O Si O O Si O O O O O O O O O O Si O Si O Si O O Si O Si O O O O Si O Si O O Si O O Si Si Si O O Si O O O O O Si Si O Si Si O Si Si Si O O O O O O O O O O Hf Hf Hf Hf Hf O Hf O O Hf Hf O O O O O O O O Hf O O O Hf Hf O Hf O O Hf Hf O Hf O O Hf O O O O O O Hf O O Hf Hf Hf O O Hf Hf Hf O Hf O O O O O O O O O B O Sr Sr O B O B O O B O O O Sr O O Sr", "tags": "010000101011000010001100101101100111011101101010101010001111111000110110212121212221211122121222221122121221111222212111122112112111222211111221111111111111111111", "positions_angstrom": [[1.927, 1.31, 7.806], [8.449, 9.764, 14.861], [3.949, 4.829, 6.034], [0.362, 1.265, 5.685], [1.901, 1.433, 6.173], [4.692, 8.739, 5.55], [6.05, 4.173, 10.791], [2.369, 4.428, 6.164], [1.379, 1.29, 12.812], [0.579, 6.617, 7.608], [0.579, 6.821, 11.819], [5.495, 5.114, 12.021], [9.398, 4.539, 7.386], [5.057, 4.369, 8.235], [8.849, 8.543, 6.23], [2.846, 0.21, 5.658], [1.406, 9.291, 11.987], [0.757, 1.27, 8.922], [10.086, 7.746, 5.509], [2.122, 8.178, 6.029], [2.862, 1.582, 15.344], [9.131, 5.295, 11.992], [7.41, 8.107, 5.597], [7.438, 3.297, 8.611], [5.172, 2.088, 9.453], [5.612, 6.641, 6.844], [4.775, 7.573, 9.354], [2.505, 7.676, 10.293], [5.364, 5.053, 6.804], [2.875, 0.545, 10.598], [4.431, 1.17, 10.593], [6.166, 9.104, 7.669], [8.04, 3.655, 7.134], [1.215, 2.721, 9.647], [10.443, 5.234, 9.69], [8.994, 8.394, 9.413], [9.86, 1.13, 8.118], [1.62, 0.35, 11.589], [8.531, 1.873, 11.089], [1.275, 4.305, 11.643], [2.357, 2.89, 5.611], [8.457, 9.864, 9.878], [8.158, 6.67, 11.894], [6.804, 4.389, 6.323], [2.291, 3.743, 10.384], [1.598, 4.3, 7.62], [2.902, 5.168, 9.729], [5.981, 8.136, 6.361], [9.281, 10.189, 12.388], [1.528, 5.65, 5.41], [9.079, 0.43, 10.944], [9.491, 1.085, 6.53], [5.951, 3.479, 9.289], [8.904, 10.156, 6.079], [3.611, 9.394, 7.856], [0.962, 7.053, 6.091], [3.457, 2.924, 11.117], [0.07, 8.394, 9.8], [8.264, 7.254, 10.362], [0.337, 0.488, 10.37], [6.765, 6.039, 12.376], [8.16, 9.408, 13.332], [3.692, 6.611, 10.138], [8.875, 8.168, 7.804], [4.966, 9.235, 8.747], [0.256, 5.11, 8.124], [4.304, 6.108, 11.585], [0.109, 5.375, 11.288], [3.306, 9.262, 6.257], [1.131, 8.064, 10.97], [5.107, 10.225, 9.959], [8.444, 2.309, 6.31], [2.628, 6.596, 23.528], [2.672, 0.395, 19.868], [2.624, 1.346, 23.531], [3.822, 4.06, 15.423], [6.125, 9.036, 23.587], [5.393, 8.996, 16.224], [4.373, 1.386, 21.577], [4.314, 0.35, 17.777], [9.626, 5.225, 22.057], [4.376, 2.639, 23.161], [0.877, 7.888, 23.158], [2.65, 2.776, 16.947], [7.874, 7.889, 23.158], [9.094, 8.154, 19.175], [1.006, 5.006, 19.012], [9.554, 10.446, 19.869], [7.875, 1.389, 21.576], [0.876, 2.638, 23.159], [0.738, 1.485, 19.426], [2.626, 9.036, 23.59], [1.34, 6.336, 17.498], [0.877, 4.11, 21.77], [0.872, 1.387, 21.575], [2.626, 3.787, 23.588], [9.624, 6.593, 23.529], [7.873, 6.638, 21.574], [9.555, 2.45, 19.25], [4.274, 0.028, 15.421], [6.124, 6.595, 23.529], [9.626, 3.784, 23.582], [2.697, 5.58, 19.905], [2.628, 10.475, 22.062], [7.645, 1.011, 15.926], [6.125, 1.346, 23.531], [6.126, 5.225, 22.058], [1.469, 1.118, 17.526], [9.725, 5.386, 19.887], [7.974, 6.507, 19.419], [4.536, 1.589, 19.484], [7.875, 9.361, 21.771], [6.126, 10.475, 22.061], [9.626, 9.033, 23.582], [6.126, 3.787, 23.585], [7.815, 1.488, 19.217], [4.374, 6.636, 21.572], [7.462, 2.44, 17.392], [6.299, 7.759, 19.146], [1.826, 3.126, 19.155], [1.132, 4.141, 16.899], [4.375, 4.109, 21.771], [4.375, 7.887, 23.159], [7.743, 5.394, 17.839], [2.589, 9.39, 16.071], [7.876, 2.639, 23.159], [5.853, 9.365, 18.114], [6.239, 4.146, 17.784], [4.376, 9.359, 21.772], [6.71, 9.914, 12.787], [2.459, 9.702, 18.043], [4.506, 6.539, 19.399], [9.627, 10.474, 22.059], [0.88, 9.361, 21.772], [2.626, 5.224, 22.058], [7.875, 4.111, 21.77], [6.001, 0.166, 19.85], [4.746, 5.64, 17.683], [6.244, 2.725, 19.553], [6.147, 5.368, 19.949], [5.904, 1.203, 15.099], [9.626, 1.342, 23.531], [0.875, 6.636, 21.574], [4.288, 2.97, 18.008], [5.078, 4.157, 14.927], [5.156, 4.263, 13.393], [2.631, 3.308, 13.482], [7.78, 2.985, 13.051], [3.802, 8.281, 18.548], [9.896, 9.213, 19.215], [8.971, 1.906, 14.828], [1.312, 5.473, 16.388], [1.64, 5.759, 15.154], [5.186, 1.116, 12.058], [5.44, 10.456, 12.804], [7.577, 10.43, 17.753], [4.424, 9.915, 13.525], [6.204, 4.184, 15.627], [0.474, 0.373, 14.882], [8.434, 7.836, 12.967], [0.629, 9.272, 18.633], [3.606, 7.013, 15.974]]}, "structure_after_r2SCAN": {"cell_angstrom": [10.5, 10.5, 29.0], "elements": "O O O O Si O O Si O O O Si O O Si O O Si O O O O O O O O O O Si O Si O Si O O Si O Si O O O O Si O Si O O Si O O Si Si Si O O Si O O O O O Si Si O Si Si O Si Si Si O O O O O O O O O O Hf Hf Hf Hf Hf O Hf O O Hf Hf O O O O O O O O Hf O O O Hf Hf O Hf O O Hf Hf O Hf O O Hf O O O O O O Hf O O Hf Hf Hf O O Hf Hf Hf O Hf O O O O O O O O O B O Sr Sr O B O B O O B O O O Sr O O Sr", "tags": "010000101011000010001100101101100111011101101010101010001111111000110110212121212221211122121222221122121221111222212111122112112111222211111221111111111111111111", "positions_angstrom": [[1.927, 1.31, 7.806], [8.62, 9.665, 14.724], [3.949, 4.829, 6.034], [0.362, 1.265, 5.685], [1.901, 1.433, 6.173], [4.692, 8.739, 5.55], [6.084, 4.148, 10.725], [2.369, 4.428, 6.164], [1.472, 1.284, 12.735], [0.579, 6.617, 7.608], [0.616, 6.798, 11.82], [5.53, 5.093, 11.928], [9.398, 4.539, 7.386], [5.057, 4.369, 8.235], [8.849, 8.543, 6.23], [2.846, 0.21, 5.658], [1.511, 9.263, 11.948], [0.757, 1.27, 8.922], [10.086, 7.746, 5.509], [2.122, 8.178, 6.029], [3.144, 1.46, 15.085], [9.152, 5.258, 11.941], [7.41, 8.107, 5.597], [7.438, 3.297, 8.611], [5.164, 2.069, 9.35], [5.612, 6.641, 6.844], [4.78, 7.574, 9.331], [2.497, 7.635, 10.222], [5.364, 5.053, 6.804], [2.935, 0.537, 10.538], [4.476, 1.186, 10.546], [6.166, 9.104, 7.669], [8.04, 3.655, 7.134], [1.207, 2.718, 9.632], [10.459, 5.24, 9.682], [9.006, 8.381, 9.405], [9.86, 1.13, 8.118], [1.694, 0.321, 11.533], [8.637, 1.849, 11.046], [1.306, 4.284, 11.6], [2.357, 2.89, 5.611], [8.478, 9.855, 9.838], [8.185, 6.625, 11.823], [6.804, 4.389, 6.323], [2.312, 3.724, 10.345], [1.598, 4.3, 7.62], [2.908, 5.149, 9.686], [5.981, 8.136, 6.361], [9.456, 10.093, 12.278], [1.528, 5.65, 5.41], [9.148, 0.397, 10.9], [9.491, 1.085, 6.53], [5.95, 3.455, 9.25], [8.904, 10.156, 6.079], [3.611, 9.394, 7.856], [0.962, 7.053, 6.091], [3.497, 2.907, 11.052], [0.076, 8.367, 9.807], [8.262, 7.212, 10.294], [0.402, 0.441, 10.326], [6.772, 6.044, 12.295], [8.306, 9.349, 13.2], [3.698, 6.593, 10.09], [8.875, 8.168, 7.804], [4.966, 9.235, 8.747], [0.256, 5.11, 8.124], [4.327, 6.078, 11.52], [0.144, 5.358, 11.278], [3.306, 9.262, 6.257], [1.156, 8.038, 10.956], [5.15, 10.221, 9.944], [8.444, 2.309, 6.31], [2.983, 6.414, 23.148], [3.001, 0.262, 19.506], [2.979, 1.165, 23.151], [4.047, 3.928, 15.313], [6.48, 8.854, 23.206], [5.708, 8.865, 15.868], [4.728, 1.204, 21.196], [4.654, 0.21, 17.42], [9.981, 5.043, 21.676], [4.731, 2.458, 22.78], [1.232, 7.706, 22.778], [2.956, 2.654, 16.692], [8.23, 7.707, 22.778], [9.382, 8.024, 18.749], [1.346, 4.943, 18.597], [9.941, 10.277, 19.468], [8.23, 1.207, 21.196], [1.231, 2.456, 22.779], [1.053, 1.391, 19.1], [2.981, 8.855, 23.21], [1.696, 6.219, 17.032], [1.232, 3.928, 21.39], [1.227, 1.206, 21.194], [2.981, 3.606, 23.208], [9.979, 6.411, 23.148], [8.228, 6.457, 21.194], [9.861, 2.316, 18.961], [4.544, -0.072, 15.14], [6.479, 6.414, 23.148], [9.981, 3.602, 23.202], [3.037, 5.442, 19.503], [2.983, 10.293, 21.681], [7.888, 0.932, 15.66], [6.48, 1.165, 23.151], [6.48, 5.043, 21.677], [1.738, 0.945, 17.219], [10.076, 5.259, 19.491], [8.322, 6.36, 19.032], [4.896, 1.417, 19.145], [8.23, 9.18, 21.39], [6.481, 10.294, 21.681], [9.981, 8.851, 23.202], [6.481, 3.605, 23.205], [8.15, 1.326, 18.915], [4.728, 6.455, 21.191], [7.764, 2.332, 17.133], [6.633, 7.598, 18.785], [2.099, 3.038, 18.746], [1.445, 4.019, 16.478], [4.73, 3.928, 21.391], [4.73, 7.705, 22.778], [8.066, 5.271, 17.447], [2.891, 9.254, 15.756], [8.231, 2.458, 22.779], [6.202, 9.204, 17.752], [6.557, 4.022, 17.551], [4.731, 9.178, 21.392], [6.922, 9.928, 12.559], [2.779, 9.555, 17.731], [4.847, 6.412, 19.034], [9.982, 10.293, 21.679], [1.234, 9.179, 21.392], [2.981, 5.043, 21.678], [8.23, 3.93, 21.389], [6.342, -0.022, 19.496], [5.085, 5.531, 17.321], [6.575, 2.551, 19.284], [6.485, 5.18, 19.546], [6.163, 1.128, 14.784], [9.981, 1.161, 23.151], [1.23, 6.454, 21.194], [4.606, 2.838, 17.742], [5.269, 4.027, 14.749], [5.214, 4.214, 13.26], [2.643, 3.356, 13.441], [7.838, 2.969, 12.999], [4.142, 8.146, 18.202], [10.237, 9.041, 18.812], [9.219, 1.822, 14.597], [1.639, 5.336, 15.942], [1.95, 5.595, 14.692], [5.35, 1.16, 11.938], [5.639, 10.443, 12.586], [7.904, 10.301, 17.437], [4.631, 9.82, 13.242], [6.454, 4.006, 15.339], [0.726, 0.204, 14.765], [8.523, 7.768, 12.885], [0.977, 9.005, 18.25], [3.93, 6.922, 15.64]]}, "run_times": ["melt and quench of 2 cells with the learned potential PET-MAD, 64 runs (162 atoms): 2,868 to 6,389 s each on 4 vCPUs (AMD EPYC).", "r²SCAN relaxation, 128 runs (162 atoms): 114 to 1,656 s each on 16 vCPUs (AMD EPYC, Intel Xeon).", "HSE06 single point, 4 runs (162 atoms): 556 to 766 s each on 16 vCPUs (AMD EPYC, Intel Xeon)."]}